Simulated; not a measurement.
{"formula": "YbCdPb", "space_group": "P-62m", "property": "optical response and colour of a metal", "method": {"name": "r²SCAN", "program": "dft", "known_error": "In our tests on 21 metals, its reflectance near 633 nm missed the measured one by 4 percentage points in the median, but by 19 to 28 in copper, TiN and AuAl₂, and in an earlier test by 38 in VN."}, "notes": ["The spectrum is that of independent particles, without local fields or spin–orbit coupling. The free electrons' damping isn't calculated, but taken as 0.1 eV. The transitions between bands are smeared by 0.1 eV, and their lifetimes, which would smooth peaks and dips, are left out.", "A reflectance is a flat surface's at normal incidence, and the colour is that of its mirror reflection in daylight. They and ε are means over polarisations. The film is free-standing and has that mean ε, and the sunlight is AM1.5G. The sphere is far smaller than the wavelength, and a value for a range is a mean over photon energy.", "Correlation, which makes the electrons of a narrow f band heavier, is left out, so the real plasma energies are probably lower. r²SCAN misplaces the f levels of Yb, so the transitions from or to them are unreliable.", "The lowest plasmon is taken as the first energy at which ε₁ rises through zero with an ε₂ under 2, or under 5 if that zero is sharp. The strongest peak of energy loss can lie far higher. Over 8 eV ε₁ often grazes zero, so the plasmon can be many eV wide, and another zero could have counted. Its energy hasn't been tested against measurement.", "The remaining notes are on the crystal's structure and ground state.", "r²SCAN binds trivalent Yb too weakly, by about 0.6 eV for each Yb atom beyond its usual error, and divalent YbCl₂ by 0.4, in our tests against measurement. It also puts Yb's filled 4f levels too high, which narrows the gap of a compound of divalent Yb or closes it."], "caution": "The crystal's structure or ground state is in some doubt; see the notes after the results.", "structure": {"cell": {"a": 7.746, "c": 4.688}, "sites": [["Yb", "3f", 0.423, 0, 0], ["Cd", "3g", 0.7504, 0, 0.5], ["Pb", "1a", 0, 0, 0], ["Pb", "2d", "1/3", "2/3", 0.5]], "relaxed_in": "r²SCAN", "starting_structure": "a calculated one from the Materials Project"}, "values": {"unscreened_plasma_energy_of_free_electrons_eV": 1.79, "least_unscreened_plasma_energy_over_polarisations_eV": 1.72, "polarisation_of_plasmon_and_onset": "along c", "lowest_plasmon_eV": 11.41, "interband_onset_eV": null, "reflectance_percent": {"450 nm": 61, "550 nm": 60, "633 nm": 59, "650 nm": 59}, "permittivity_at_633_nm": {"ε1": 3.6, "ε2": 32}, "interband_ε2": {"0.5 eV": 39, "0.75 eV": 35, "1 eV": 20, "1.25 eV": 19, "1.5 eV": 34, "2 eV": 32, "3 eV": 17, "5 eV": 4.3}, "colour_CIELAB": {"L*": 82, "a*": 1, "b*": -1, "C*": 2}, "sunlight_absorbed_by_an_opaque_piece_percent": 42, "daylight_through_a_10_nm_film_percent": 15, "width_of_hyperbolic_range_eV": 0.0, "absorption_of_a_small_sphere_in_water_um2_per_um3": {"400 to 700 nm": 11, "700 to 1350 nm": 2.9}, "mean_interband_ε2_from_800_to_2500_nm": 29}, "ground_state": {"method": "r²SCAN", "program": "dft", "energy_above_hull_meV_per_atom": 0, "magnetic_order": "none"}, "notes_on_the_results": {"notes": ["The free electrons' plasma energy is 1.79 eV (1.7 across c and 1.9 along c). The plasmon is given for light polarised along c, where the crystal conducts best. That polarisation's ε₁ first rises through zero at 0.23 eV, but with an ε₂ of 50 that is too damped to count as a plasmon. The lowest zero that is sharp, or has little loss, is the plasmon at 11.41 eV.", "Up to 8 eV, the mean ε₂ of the transitions between bands has local peaks of 46 at 0.6 eV and 40 at 1.7 eV. For light polarised along c, the ε₂ of the transitions between bands is already over 1 at 0.3 eV, the lowest energy that is looked at, so no onset is given. A clear window, in which it stays under 1 just above the plasmon, is looked for only where the plasmon lies under 5 eV.", "The absorption of a small sphere of it in water has no strong, clear peak between 0.5 and 5 eV, but rises to 128 μm² per μm³ by 5 eV. The sphere's plasmon needs ε₁ near −3.5 and a small ε₂.", "From 2.03 eV to 2.29 eV, ε₁ is negative for one polarisation and positive for another, and that is the widest of several such stretches. But to count as hyperbolic it has to be larger in size than ε₂ in both, and no such range is 0.05 eV wide. Within that stretch it comes nearest at 2.07 eV, where ε is 2.4 + 30i across c and −2.6 + 32i along c.", "The remaining notes are on the crystal's structure and ground state.", "Spin–orbit coupling takes the ground state's density of states at the Fermi level from 0.32 to 0.73 per eV per atom. So large a change may come from a sharp peak, and is then unreliable."]}, "run_times": {"this_property": ["r²SCAN single point with independent-particle optics (9 atoms, 324 k-points, 82 empty bands): 62 min on 4 vCPUs (AMD EPYC)."]}}